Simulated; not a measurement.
{"formula": "C5NCl5", "space_group": "Pc", "property": "Bader charges", "method": {"name": "r²SCAN+rVV10, with Bader's analysis of the density", "program": "our DFT code", "known_error": "In our tests on over 100 crystals, our DFT code's and VASP's mean charges of an element differed by 0.01 e in the median, and by about 0.3 e at most, in perchlorates, where our DFT code's match a calculation with all the electrons."}, "notes": ["Sites are numbered by element in the order of the structure's list, and are given only where an element's atoms differ by 0.05 e or more.", "A Bader charge is not an oxidation state: in a salt it's usually smaller, and in an alloy it also counts how the atoms share the space.", "Our own script averages the atoms' charges, and gives any maximum of the density on a bond between two like atoms of a non-metal or metalloid to those atoms.", "The remaining notes are on the crystal's structure and ground state.", "In a crystal of molecules, the gap in r²SCAN+rVV10 was typically 35 to 45% narrower than by G₀W₀ in our tests."], "structure": {"cell": {"a": 5.261, "b": 5.15, "c": 14.714, "beta": 99.2}, "sites": [["C", "2a", 0, 0.0516, 0], ["C", "2a", -0.0058, 0.2157, 0.9238], ["C", "2a", 0.1965, 0.0798, 0.0756], ["C", "2a", 0.1899, 0.4004, 0.9275], ["C", "2a", 0.3797, 0.2734, 0.0707], ["N", "2a", 0.3745, 0.4267, 0.9988], ["Cl", "2a", 0.2091, 0.1177, 0.6694], ["Cl", "2a", 0.1973, 0.3892, 0.3367], ["Cl", "2a", 0.6279, 0.3194, 0.1606], ["Cl", "2a", 0.7698, 0.1804, 0.5003], ["Cl", "2a", 0.7567, 0.1893, 0.831]], "relaxed_in": "r²SCAN+rVV10", "starting_structure": "a calculated one from the Materials Cloud three-dimensional crystals database, as copied in the data set Massive Atomic Diversity"}, "values": {"mean_charges_e": {"C": 0.42, "N": -1.29, "Cl": -0.16}, "charges_of_unlike_sites_e": {"C1": 0.16, "C2": 0.18, "C3": 0.17, "C4": 0.79, "C5": 0.79, "Cl1": -0.16, "Cl2": -0.18, "Cl3": -0.17, "Cl4": -0.13, "Cl5": -0.15}, "mean_basin_volumes_Å3": {"C": 8.4, "N": 14.5, "Cl": 28.0}}, "ground_state": {"method": "r²SCAN+rVV10", "program": "our DFT code", "energy_above_hull_meV_per_atom": 77, "magnetic_order": "none"}, "run_times": {"this_property": ["Our DFT code, r²SCAN+rVV10 single point with Bader charges (22 atoms, 100 k-points): 19 s on 16 vCPUs (Intel Xeon)."]}}